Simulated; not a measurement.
{"formula": "LuSb2O4Cl", "space_group": "P4/mmm", "property": "spin–orbit splittings at the band edges", "method": {"name": "r²SCAN with spin–orbit coupling", "program": "dft", "known_error": "In our tests on 11 semiconductors with no atom heavier than tellurium, r²SCAN's split-off energies were typically 5% under the measured ones (in Carrier and Wei, arXiv:cond-mat/0403409), while its gaps are usually too narrow, and its spin splittings have had only one test against measurement (Sakano et al., arXiv:1205.3005)."}, "notes": ["The bands, and so the gap, were made self-consistent with spin–orbit coupling, with no atom moved.", "The crystal has an inversion, which with time reversal keeps every level twofold, so no band's spins are split.", "r²SCAN puts lutetium's filled 4f level too high, so it may form the valence top here or mix into it, where a real crystal's doesn't.", "The remaining notes are on the crystal's structure and ground state.", "The gap in r²SCAN is typically 20 to 30% too narrow, by our tests."], "structure": {"cell": {"a": 3.745, "c": 8.754}, "sites": [["Lu", "1a", 0, 0, 0], ["Sb", "2h", 0.5, 0.5, 0.2765], ["O", "4i", 0, 0.5, 0.1559], ["Cl", "1b", 0, 0, 0.5]], "relaxed_in": "r²SCAN", "starting_structure": "a calculated one from the Alexandria database"}, "values": {"r²SCAN_gap_without_the_coupling_eV": 1.31, "r²SCAN_gap_with_the_coupling_eV": 1.28, "valence_top_at": "R", "conduction_bottom_at": "Γ", "valence_spin_splitting_meV": 0, "valence_spin_splitting_coefficient_α_eV_Å": 0, "conduction_spin_splitting_meV": 0, "conduction_spin_splitting_coefficient_α_eV_Å": 0}, "ground_state": {"method": "r²SCAN", "program": "dft", "energy_above_hull_meV_per_atom": 0, "magnetic_order": "none"}, "notes_on_the_results": {"notes": ["Without the coupling, neither edge is a threefold level that lies clear of the other bands, so no split-off energy is given."]}, "run_times": {"this_property": ["r²SCAN+SOC single point with band energies (8 atoms, 72 k-points, with a search for the band edges over many further k-points): 13 s on 16 vCPUs (Intel Xeon)."]}}